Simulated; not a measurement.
{"formula": "WO2", "space_group": "P4_2/mnm", "property": "optical response and colour of a metal", "method": {"name": "r²SCAN+U (U = 3 eV on W)", "program": "dft", "known_error": "In our tests on 21 metals, its reflectance near 633 nm missed the measured one by 4 percentage points in the median, but by 19 to 28 in copper, TiN and AuAl₂, and in an earlier test by 38 in VN."}, "notes": ["The spectrum is that of independent particles, without local fields or spin–orbit coupling. The free electrons' damping isn't calculated, but taken as 0.1 eV. The transitions between bands are smeared by 0.1 eV, and their lifetimes, which would smooth peaks and dips, are left out.", "A reflectance is a flat surface's at normal incidence, and the colour is that of its mirror reflection in daylight. They and ε are means over polarisations. The film is free-standing and has that mean ε, and the sunlight is AM1.5G. The sphere is far smaller than the wavelength, and a value for a range is a mean over photon energy. The dip is the lowest clear local minimum from 390 to 750 nm, and its place is only rough.", "These are the figures of the magnetic order that is given, and can change much with that order. The plasma energy and colour can be far off if the moments are false.", "The remaining notes are on the crystal's structure and ground state.", "The magnetic orders were compared without spin–orbit coupling, which is strong on W, and can change which is lowest.", "r²SCAN+U can choose the wrong magnetic order, or give one to a crystal that really has none."], "caution": "Some of these results are doubtful; see the notes after them.", "values": {"unscreened_plasma_energy_of_free_electrons_eV": null, "polarisation_of_plasmon_and_onset": "none, as they are those of the mean ε", "lowest_plasmon_eV": null, "interband_onset_eV": null, "reflectance_percent": {"450 nm": 10, "550 nm": 20, "633 nm": 20, "650 nm": 19}, "permittivity_at_633_nm": {"ε1": 4.1, "ε2": 3.8}, "dip_in_reflectance": {"wavelength_nm": 410, "reflectance_percent": 9}, "interband_ε2": {"0.5 eV": 3.6, "0.75 eV": 7.7, "1 eV": 10, "1.25 eV": 7.4, "1.5 eV": 4.6, "2 eV": 4.0, "3 eV": 1.0, "5 eV": 2.0}, "colour_CIELAB": {"L*": 50, "a*": 0, "b*": 22, "C*": 22}, "sunlight_absorbed_by_an_opaque_piece_percent": 75, "daylight_through_a_10_nm_film_percent": 68, "width_of_hyperbolic_range_eV": 0.0, "absorption_of_a_small_sphere_in_water_um2_per_um3": {"400 to 700 nm": 13, "700 to 1350 nm": 11}, "mean_interband_ε2_from_800_to_2500_nm": 7.4}, "structure": {"cell": {"a": 4.649, "c": 3.243}, "sites": [["W", "2a", 0, 0, 0], ["O", "4f", 0.3038, 0.3038, 0]], "relaxed_in": "r²SCAN+U (U = 3 eV on W)", "starting_structure": "a calculated one from the Materials Project"}, "ground_state": {"method": "r²SCAN+U", "program": "dft", "energy_above_hull_meV_per_atom": 0, "magnetic_order": "ferromagnetic"}, "notes_on_the_results": {"notes": ["In this method it is a semimetal, whose few free carriers depend on how the Fermi level is smeared. Their plasma energy comes out about 1.4 eV (1.5 across c and 0.9 along c), which is too rough to count as a value, and the plasmon gets none either.", "Up to 8 eV, the mean ε₂ of the transitions between bands has local peaks of 11 at 1.0 eV and 5.0 at 7.3 eV. It is already over 1 at 0.3 eV, the lowest energy that is looked at, so no onset is given. But it falls under 1 higher up. Counting only energies below 5 eV, it stays there longest from 3.01 eV, and that stretch ends at 4.44 eV.", "At 633 nm, by axis, ε is 2.4 + 3.0i across c and 7.5 + 5.5i along c. Depending on the polarisation, it reflects 15% across c and 28% along c, a contrast of 12 points by the unrounded values.", "Between 0.5 and 5 eV, a small sphere of it in water absorbs with its most prominent peak at 2.31 eV, where its cross-section for each volume is 20 μm² per μm³ and ε is 1.5 + 2.7i for the polarisation that absorbs most. The sphere's plasmon needs ε₁ near −3.5 and a small ε₂.", "From 1.19 eV to 1.60 eV, ε₁ is negative for one polarisation and positive for another, and that is the widest of several such stretches. But to count as hyperbolic it has to be larger in size than ε₂ in both, and no such range is 0.05 eV wide. Within that stretch it comes nearest at 1.40 eV, where ε is −1.3 + 6.9i across c and 9.0 + 2.9i along c.", "The remaining notes are on the crystal's structure and ground state.", "Two compounds that might be among its lowest competing phases, W₈O₂₁ (from the Materials Project, space group Pbam, with 116 atoms in its primitive cell) and W₂₅O₇₃ (from the Materials Project, space group P2/c, with 196 atoms in its primitive cell), went uncalculated, so the energy above the hull may be too low.", "The lowest calculated mixture of competing phases rests on the fitted energy of W, with which that metal's compounds are usually off by 0.1 eV for each of its atoms, and seldom by over 0.3. Alloys and other metal-rich compounds of W are left out in r²SCAN+U, and one of them might lower the mixture.", "The crystal comes out as a metal with its U, which suits insulators: a U favours moments, and an order of charges or orbitals that would open a gap can be missed.", "A U works against bonds between atoms of Mo or W, and favours moments in their place: in our tests with r²SCAN, it removed the pairs of MoO₂'s measured structure, and took the real La₂Mo₂O₇ from 9 to 67 meV per atom above the hull. Here such atoms have moments and lie near enough to bond, so those moments, the structure and any gap may be false, and the crystal may seem more stable than it is."]}, "run_times": {"this_property": ["r²SCAN+U single point with independent-particle optics (6 atoms, 1,440 k-points, 34 empty bands, spin-polarised): 16 min on 4 vCPUs (AMD EPYC)."]}}